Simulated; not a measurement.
{"material": "rutile TiO₂ with 1 Sr for Ti and 2 F for O in 8 formula units, in the lowest arrangement found, stress-free", "wanted": "its energy against competing phases", "series": ["rutile TiO₂ with 1 Sr for Ti in 8 formula units, made neutral, in the lowest arrangement found, stress-free: what makes it neutral changes", "rutile TiO₂ with 1 M for Ti and 2 F for O in 8 formula units, in the lowest arrangement found, stress-free: M changes", "rutile TiO₂ with n times 1 Sr for Ti and 2 F for O, in the lowest arrangement found, stress-free: the share changes"], "method": "Plane-wave PAW DFT in VASP 6.6.1 (a patched build, r10 and r13), at 0 K and without spin, in a neutral periodic cell, Ti₇SrO₁₄F₂. It has a cutoff of 600 eV, mostly the GW potentials, a correction for Pulay stress, and 16 k-points, moved a quarter of a step off Γ. The learned potential PET-MAD relaxed all 29 distinct arrangements of the added and missing atoms. It then searched for distortions from 203 shaken starts, and PBEsol relaxed its lowest minimum. The arrangements had two searches, of which the second and longer favoured symmetric ones, and replaced the first only if PBEsol put it 3 meV per formula unit lower. Each functional relaxed the atoms and the lattice itself, and went on downhill wherever a vibration at Γ was unstable, alone or with a strain, whose stiffness was taken from the learned potential. So only distortions with this cell's period were tried. Each other phase has its own search and relaxations, in a cell and on a k-mesh of its own. The α-PbO₂-type cell had no test of its vibrations in DFT. For the α-PbO₂-type cell, each functional relaxed PBEsol's lowest form and at least one other, which PBEsol put within 20 meV per formula unit of its lowest, or within 5 meV for each 1% less volume, and which was over 2% denser or the first search's lowest. Each kept its own lowest that was still that phase. In r²SCAN+rVV10 and the LDA the kept form came from a start that PBEsol had put higher. The other functionals then relaxed each such form too, and took it if it was lower and still that phase. HSE06's energies are for the r²SCAN+rVV10 structures, as PBEsol's on a fine k-mesh plus the hybrid's change from it on a coarse one. For the α-PbO₂-type cell it has the lower of two: on the form that r²SCAN+rVV10 kept, and on that functional's relaxation of the one that PBEsol had chosen.", "definitions": "A formula unit is that of the undoped host, TiO₂, with its share of any added or missing atoms. Energies have no zero-point or thermal part, and no surfaces. A cell's framework is the bonds of the cations on Ti's sites, up to 1.3 times each one's mean length. The cell counts as its phase while it keeps most of the ideal framework's bonds, gains few others, and keeps roughly its shape, so it may be tilted, distorted, or rebuilt around a dopant. Coordinations are Hoppe's effective ones.", "known_errors": ["Against measurements, where the first method is judged by marks that were set beforehand.", "The enthalpy from undoped rutile to anatase, brookite and α-PbO₂-type TiO₂, in r²SCAN+rVV10, PBEsol, the LDA and HSE06: 3 changes are off by 169%, 287%, 240% and 305% of their mean size (mark 50%); the sign is right in 0, 0, 0 and 0 of 3 (mark 100%). That misses.", "Every method here puts undoped anatase, brookite and α-PbO₂-type TiO₂ below rutile, though all three are measured to lie above it.", "In four cases, finer k-meshes moved these energies by up to 1.5 meV per formula unit (6% of that difference), and HSE06's by up to 4 meV (1% of that one).", "A doped cell is one arrangement, and not an average over them. So the arrangement, and the cell's shape, can decide the sign of a change, and of a trend with the share.", "The learned potential slightly favours polar forms. Of the first 135 cells that were searched again from another seed, two ended lower, by 1 and 4 meV per formula unit. "], "doubts": ["Some of these results are doubtful; see the notes after them."], "the anatase phase's energy over the rutile one's, in meV per formula unit": {"r²SCAN+rVV10": -116.0, "PBEsol": -127.4, "LDA": -130.5, "HSE06": -159.4, "methods_agree_on_the_sign": "yes"}, "the α-PbO₂-type phase's energy over the rutile one's, in meV per formula unit": {"r²SCAN+rVV10": -41.9, "PBEsol": -1.6, "LDA": -28.9, "HSE06": 14.7, "methods_agree_on_the_sign": "no"}, "changes": {"from": "rutile TiO₂, stress-free", "the anatase phase's energy over the rutile one's, in meV per formula unit": {"r²SCAN+rVV10": -111.7, "PBEsol": -64.6, "LDA": -95.9, "HSE06": -68.1, "methods_agree_on_the_sign": "yes"}, "the α-PbO₂-type phase's energy over the rutile one's, in meV per formula unit": {"r²SCAN+rVV10": -15.3, "PBEsol": 20.8, "LDA": -0.4, "HSE06": 20.9, "methods_agree_on_the_sign": "no"}}, "each_phase_in_r²SCAN+rVV10": {"rutile": {"space_group": "Imm2", "a_b_c_A": [4.928, 4.928, 2.997], "volume_per_formula_unit_A3": 35.89, "mean_bond_A_and_coordination": {"Ti": [1.917, 5.2], "Sr": [2.404, 5.6]}, "framework's_bonds": {"ideal": 48, "lost": 3, "new": 0}, "largest_shift_from_an_ideal_site_A": 0.55, "HSE06_gap_eV": 4.2}, "anatase": {"space_group": "P-42m", "a_b_c_A": [3.788, 3.788, 10.514], "volume_per_formula_unit_A3": 37.71, "mean_bond_A_and_coordination": {"Ti": [1.922, 5.6], "Sr": [2.483, 6.0]}, "framework's_bonds": {"ideal": 48, "lost": 2, "new": 0}, "largest_shift_from_an_ideal_site_A": 0.88, "HSE06_gap_eV": 3.63}, "α-PbO₂-type": {"space_group": "P1", "a_b_c_A": [4.721, 5.469, 5.033], "volume_per_formula_unit_A3": 32.33, "mean_bond_A_and_coordination": {"Ti": [1.938, 5.4], "Sr": [2.504, 8.2]}, "framework's_bonds": {"ideal": 48, "lost": 1, "new": 6}, "largest_shift_from_an_ideal_site_A": 1.28, "HSE06_gap_eV": 4.29}}, "notes_on_the_results": {"doubts": ["The α-PbO₂-type cell ends in a different form in each functional, so their values are for different structures, in which some distances differ by about 1.4 Å or more, even at one volume.", "From one start the LDA relaxed the α-PbO₂-type cell into another structure, 37 meV per formula unit lower.", "The α-PbO₂-type cell is partly rebuilt, since in r²SCAN+rVV10 its framework has 6 bonds that the ideal phase lacks.", "The α-PbO₂-type cell is partly rebuilt, since in PBEsol its framework has 3 bonds that the ideal phase lacks.", "The α-PbO₂-type cell is partly rebuilt, since in the LDA its framework has 2 bonds that the ideal phase lacks.", "The functionals end in different forms of the α-PbO₂-type cell, whose framework's bonds number 53 in r²SCAN+rVV10, 47 in PBEsol and 50 in the LDA.", "HSE06's energy for the α-PbO₂-type cell isn't for the form that r²SCAN+rVV10 kept, but for another of that functional's relaxed forms, which HSE06 puts 38 meV per formula unit lower."]}, "run_times": ["a search with the learned potential PET-MAD, 3 runs (24 atoms): 107 to 199 s each on 16 vCPUs (AMD EPYC, Intel Xeon).", "a search with the learned potential PET-MAD, 3 runs (24 atoms): 183 to 237 s each on 32 vCPUs (AMD EPYC, Intel Xeon).", "PBEsol relaxation in VASP, 13 runs (24 atoms): 69 to 389 s each on 16 vCPUs (AMD EPYC, Intel Xeon).", "PBEsol forces on displaced atoms in VASP, 5 runs (24 atoms): 712 to 1,643 s each on 16 vCPUs (AMD EPYC, Intel Xeon).", "r²SCAN+rVV10 relaxation in VASP, 6 runs (24 atoms): 283 to 1,178 s each on 16 vCPUs (AMD EPYC, Intel Xeon).", "PBEsol permittivity and Born charges by perturbation theory in VASP, 3 runs (24 atoms): 763 to 1,325 s each on 16 vCPUs (AMD EPYC, Intel Xeon).", "r²SCAN+rVV10 forces on displaced atoms in VASP, 7 runs (24 atoms): 479 to 1,546 s each on 16 vCPUs (AMD EPYC).", "LDA relaxation in VASP, 6 runs (24 atoms): 95 to 428 s each on 16 vCPUs (AMD EPYC, Intel Xeon).", "LDA forces on displaced atoms in VASP, 5 runs (24 atoms): 78 to 1,069 s each on 16 vCPUs (AMD EPYC, Intel Xeon).", "r²SCAN+rVV10 relaxation under constant forces in VASP, 2 runs (24 atoms): 1,179 to 1,517 s each on 16 vCPUs (AMD EPYC).", "r²SCAN+rVV10 levels on a fine mesh in VASP (24 atoms): 598 s on 16 vCPUs (AMD EPYC).", "PBEsol relaxation under constant forces in VASP, 2 runs (24 atoms): 294 to 353 s each on 16 vCPUs (AMD EPYC, Intel Xeon).", "PBEsol levels on a fine mesh in VASP, 5 runs (24 atoms): 351 to 432 s each on 16 vCPUs (AMD EPYC).", "LDA permittivity and Born charges by perturbation theory in VASP (24 atoms): 1,089 s on 16 vCPUs (Intel Xeon).", "LDA relaxation under constant forces in VASP, 2 runs (24 atoms): 377 to 613 s each on 16 vCPUs (AMD EPYC).", "LDA levels on a fine mesh in VASP (24 atoms): 328 s on 16 vCPUs (AMD EPYC).", "HSE06 single point in VASP, 4 runs (24 atoms): 465 to 953 s each on 32 vCPUs (AMD EPYC, Intel Xeon).", "dielectric-dependent hybrid single point in VASP (24 atoms): 511 s on 32 vCPUs (Intel Xeon)."]}